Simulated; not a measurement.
{"subject": "A step of wet etching: the Ge–H bond of Ge(GeH₃)(SiH₃)₂–H, attacked in water by HF₂⁻, with 3 further water molecules", "context": "The cluster is a free molecule that stands for one site of SiGe, with no lattice to hold it. The etchant is met in buffered and dilute HF. Clusters and etchants are crossed systematically, so this needn't be a workable etch, and one step's rate isn't a film's etch rate.", "cluster_smiles": "[SiH3][Ge:1]([SiH3])([GeH3])[H:2]", "etchant_smiles": "[F-:3].F", "numbered_atoms": "1 is the centre, 2 leaves it, and 3 or an atom like it attacks. Protons on N, O, S and halogens are free to move, so the names are of the starting forms.", "total_charge": -1, "method": {"search": "A learned potential (OrbMol-v2), with a correction for the solvent that we fitted to DFT, searched at random for the complexes, intermediates and saddles, with protons passing directly or by way of the other molecules. It kept only paths on which the named etchant breaks the named bond, though a water may bind the centre too, and which leave the cluster's other bonds whole. So an attack by another of the molecules, on another bond or on a capping group may be faster. Most of that search ran on a quicker network that we taught to copy the potential, which then refined the lowest. All structures are closed shells, so no path by way of radicals, or of the solid's own electrons and holes, was searched.", "structures_and_vibrations": "B3LYP-D4 in PySCF, in a C-PCM continuum of water with SMD's radii (but at least 2 Å for metals), then converged the lowest candidates, followed each saddle downhill to both its ends by relaxations in short steps, and gave the vibrations, by differences of its forces. Its basis is def2-SVP on H to F, and def2-TZVP on heavier atoms without the main groups' f functions, with diffuse functions on N, chalcogens and halogens. Every structure, vibration and energy here is from DFT or beyond. ", "energies": "Final energies are single points by PySCF, in the def2-TZVPD basis with density fitting, in SMD's continuum of water at 25 °C, with SMD18's radii for Br and I and at least 2 Å for each metal. Elements past Kr have def2's scalar-relativistic core potentials, and there is no other relativity, no spin–orbit coupling and no counterpoise correction. The second continuum is C-PCM, with 1.2 times the van der Waals radii (1.32 Å for H, and at least 2.4 Å for metals) and no surface tensions. The values in a vacuum are on the same structures. There most ions with two or more negative charges don't bind their last electrons, which only the basis holds in. CCSD(T) is a composite estimate of its basis limit in a vacuum, with ωB97M-V's solvation energy added: Hartree–Fock in quadruple zeta, MP2's correlation extrapolated from triple and quadruple zeta (both by PySCF), and Psi4's DLPNO-CCSD(T) less its local MP2 in triple zeta, with its normal cut-offs, but for a tight one on pairs and looser ones on triples. The bases are jun-cc-pV(n+d)Z for H, B to F and Al to Cl, cc-pwCVnZ for the d block, and aug-cc-pwCVnZ less its highest diffuse shell for the heavier p block, with core potentials from Cu on. The d block's outer cores and the heavier p block's d shells are correlated, and other cores are frozen. On 14 small reactions of ours, the local approximation was 0.014 eV (0.6% of their mean size) from canonical CCSD(T) on average, and at most 0.04 eV (3%), and bound every complex a little too weakly.", "charges_and_bond_orders": "Charges, Wiberg's bond orders (both in intrinsic atomic orbitals) and frontier levels are ωB97M-V's in SMD. Atoms are numbered by their lines in that point's own structure, and angles are in degrees.", "free_energies": "A free energy adds to each method's energy the zero-point and thermal terms of a rigid rotor and harmonic oscillator, with Grimme's free-rotor entropy for soft modes, at 1 mol/L. Each state is the lowest arrangement that was found for it, with no symmetry number or entropy of conformers, so values are for one bond. Changes of conformer and of hydrogen bonds, the moves of protons away from an intermediate's centre or within the reactants' and products' complexes, and a metal's uptake of water are all taken to be fast.", "barriers_and_rates": "The barrier is the largest rise in free energy along the path, from the separate reactants, their complex, or any intermediate that is reached before that rise's top. B3LYP-D4, with estimated thermal terms, judges which minima off the path are so reached. But where such a minimum seemed deep enough to raise the barrier, and its way in lay within about 30 kJ/mol of that top, ωB97M-V at 25 °C settles it for all methods. Every method's barrier is along the path that is lowest by ωB97M-V, which needn't be its own lowest. Rates are Eyring's, with no tunnelling or recrossing. The continuum is that of pure water at 25 °C at every temperature, which is a rough stand-in for a hot or concentrated bath, and its own entropy is counted in the energy. Bringing molecules together costs a gas's entropy here, so a barrier from the separate reactants probably grows too fast with temperature, by roughly 15 kJ/mol in 100 K, and these rates give no reliable activation energy."}, "known_errors": "These calculations missed their check against measurements, in every method. On 31 measured rates of molecules in water, ωB97M-V's barriers are 13 kJ/mol (17%) off on average, which is over a hundredfold in rate. It orders 49 of 53 clearly different pairs of molecules' rates rightly, but its differences are about as far off as the measured ones are large. Against 19 etch rates of Si, Ge and their compounds, each taken as one site's barrier, it's 27 kJ/mol (30%) off, and orders only 16 of 21 clear pairs rightly, so it doesn't predict selectivities. Its 22 activation energies are 30 kJ/mol (51%) too low on average. No molecule tested an oxidation, fluoride's attack on Si, or any bond of Si or Ge but Si–O, and nothing tested HfO₂, ZrO₂, a low-k film or any III–V compound but AlN. For bonds of Ge, ωB97M-V rightly makes SiGe slower than Si in TMAH, but with a barrier 40 kJ/mol (46%) too high. That of Ge in H₂O₂ is 57 (83%) too high, which wrongly makes it slower than Si there, though it really etches far faster. In our own tests, three new searches in place of the one, with an earlier and less thorough way of following them up, moved 102 barriers by 4 kJ/mol (6%) on average, 13 of them by over 10, and by at most 26. Converging and vibrating the structures again in a triple-zeta basis on every atom moved 21 smaller cases' barriers by 1.2 kJ/mol (1.4%) on average, and by at most 4. The forces leave out the grid's response. Adding it, on a finer grid, moved 34 structures' free energies by 0.3 kJ/mol on average (0.4% of a typical barrier), and by at most 3.", "separate_reactants": {"about": "The zero of every level is the cluster alone at 1 mol/L, and the etchant together with its waters at 1 mol/L, each in the continuum. The etchant's waters are arranged as in a further search, for forms with fewer hydrogen bonds, whose softer vibrations lower the free energy. ", "cluster": {"centre": "Ge2", "centre's_charge": -0.08, "centre's_neighbours": [{"atoms": "Ge2–H8", "group": "H, which leaves", "length_ang": 1.547, "bond_order": 0.96, "charge": -0.06}, {"atoms": "Ge2–Si1", "group": "SiH₃", "length_ang": 2.39, "bond_order": 0.99, "charge": 0.45, "angle_from_the_leaving_atom": 109}, {"atoms": "Ge2–Si3", "group": "SiH₃", "length_ang": 2.39, "bond_order": 0.99, "charge": 0.45, "angle_from_the_leaving_atom": 109}, {"atoms": "Ge2–Ge4", "group": "GeH₃", "length_ang": 2.44, "bond_order": 0.99, "charge": 0.29, "angle_from_the_leaving_atom": 109}], "highest_filled_eV": -9.432, "lowest_empty_eV": 1.057}, "etchant_with_its_waters": {"molecules": "HF₂⁻ + 3 H₂O", "highest_filled_eV": -11.33, "imaginary_modes_counted_as_real_per_cm": ["52i"]}}, "mechanism": "direct: no adduct of the new group was found to lie on the path", "lowest_path_found": [{"point": "the reactants' complex", "molecules": "Ge₂Si₂H₁₀ + HF₂⁻ + 3 H₂O", "free_energy_at_25_C_kJ_per_mol": {"ωB97M-V": 39.8, "PBE0-D3(BJ)": 37.2, "r²SCAN-D4": 36.3, "LC-ωPBE-D3(BJ)": 39.6, "ωB97M-V in C-PCM": 46.0}, "energy_without_thermal_terms_by_ωB97M-V_kJ_per_mol": -27.8, "centre": "Ge2", "centre's_charge": -0.08, "centre's_neighbours": [{"atoms": "Ge2–H5", "group": "H, which leaves", "length_ang": 1.542, "bond_order": 0.96, "charge": -0.06}, {"atoms": "Ge2–Si1", "group": "SiH₃", "length_ang": 2.391, "bond_order": 0.99, "charge": 0.45, "angle_from_the_leaving_atom": 109}, {"atoms": "Ge2–Si3", "group": "SiH₃", "length_ang": 2.389, "bond_order": 1.0, "charge": 0.44, "angle_from_the_leaving_atom": 110}, {"atoms": "Ge2–Ge4", "group": "GeH₃", "length_ang": 2.44, "bond_order": 0.99, "charge": 0.28, "angle_from_the_leaving_atom": 109}]}, {"point": "saddle 1", "what": "Between the two ends of its descents, Ge2–F6 forms, Ge2–H5 breaks and H20 moves from F7 to H5.", "unstable_mode_per_cm": "334i", "that_mode_mostly_changes": ["F7–H20", "H5–H20", "Ge2–H5"], "free_energy_at_25_C_kJ_per_mol": {"ωB97M-V": 146.8, "PBE0-D3(BJ)": 145.5, "r²SCAN-D4": 131.5, "LC-ωPBE-D3(BJ)": 155.5, "ωB97M-V in C-PCM": 146.5}, "energy_without_thermal_terms_by_ωB97M-V_kJ_per_mol": 80.7, "centre": "Ge2", "centre's_charge": 0.24, "centre's_neighbours": [{"atoms": "Ge2–H5", "group": "H₂, which leaves", "length_ang": 1.939, "bond_order": 0.35, "charge": -0.26}, {"atoms": "Ge2–Si1", "group": "SiH₃", "length_ang": 2.39, "bond_order": 0.97, "charge": 0.45, "angle_from_the_leaving_atom": 86}, {"atoms": "Ge2–Si3", "group": "SiH₃", "length_ang": 2.391, "bond_order": 0.97, "charge": 0.45, "angle_from_the_leaving_atom": 92}, {"atoms": "Ge2–Ge4", "group": "GeH₃", "length_ang": 2.441, "bond_order": 0.97, "charge": 0.29, "angle_from_the_leaving_atom": 84}, {"atoms": "Ge2–F6", "group": "F", "length_ang": 2.016, "bond_order": 0.33, "charge": -0.67, "hydrogen_bonds_accepted": 1, "angle_from_the_leaving_atom": 178}], "other_changing_bonds": [{"atoms": "H5–H20", "length_ang": 1.014, "bond_order": 0.42}, {"atoms": "F7–H20", "length_ang": 1.15, "bond_order": 0.39}]}, {"point": "the products' complex", "molecules": "Ge₂Si₂H₉F₂⁻ + H₂ + 3 H₂O", "free_energy_at_25_C_kJ_per_mol": {"ωB97M-V": 35.3, "PBE0-D3(BJ)": 53.8, "r²SCAN-D4": 35.8, "LC-ωPBE-D3(BJ)": 48.7, "ωB97M-V in C-PCM": 35.4}, "energy_without_thermal_terms_by_ωB97M-V_kJ_per_mol": -17.3, "centre": "Ge2", "centre's_charge": 0.43, "centre's_neighbours": [{"atoms": "Ge2–H5", "group": "H₂, which leaves", "length_ang": 3.697, "bond_order": 0, "charge": 0.0}, {"atoms": "Ge2–Si1", "group": "SiH₃", "length_ang": 2.389, "bond_order": 0.97, "charge": 0.44}, {"atoms": "Ge2–Si3", "group": "SiH₃", "length_ang": 2.387, "bond_order": 0.97, "charge": 0.44}, {"atoms": "Ge2–Ge4", "group": "GeH₃", "length_ang": 2.44, "bond_order": 0.96, "charge": 0.28}, {"atoms": "Ge2–F6", "group": "F", "length_ang": 2.312, "bond_order": 0.18, "charge": -0.67, "hydrogen_bonds_accepted": 2}, {"atoms": "Ge2–F7", "group": "F", "length_ang": 1.907, "bond_order": 0.46, "charge": -0.67, "hydrogen_bonds_accepted": 0}]}], "barrier": {"at_25_C_kJ_per_mol": {"ωB97M-V": 146.8, "PBE0-D3(BJ)": 145.5, "r²SCAN-D4": 131.5, "LC-ωPBE-D3(BJ)": 155.5, "ωB97M-V in C-PCM": 146.5}, "range_over_the_methods_kJ_per_mol": 24.0, "that_range_as_percent_of_ωB97M-V's_barrier": 16, "by_ωB97M-V_it_runs": "from the separate reactants to saddle 1", "its_parts_by_ωB97M-V_kJ_per_mol": {"energy_in_a_vacuum": 46.8, "the_continuum": 33.9, "zero_point_energy": 3.3, "thermal_enthalpy": -3.5, "minus_T_times_entropy": 66.3}, "the_same_rise_by_the_structures'_B3LYP-D4_kJ_per_mol": 147.8}, "rates": [{"celsius": 25, "barrier_by_ωB97M-V_kJ_per_mol": 146.8, "log10_of_the_rate_per_second_with_1_mol_per_L_of_etchant": {"ωB97M-V": -12.9, "PBE0-D3(BJ)": -12.7, "r²SCAN-D4": -10.2, "LC-ωPBE-D3(BJ)": -14.4, "ωB97M-V in C-PCM": -12.9}, "log10_of_the_dilute_rate_constant_from_the_separate_reactants_by_ωB97M-V_L_per_mol_s": -12.9}, {"celsius": 80, "barrier_by_ωB97M-V_kJ_per_mol": 158.4, "log10_of_the_rate_per_second_with_1_mol_per_L_of_etchant": {"ωB97M-V": -10.6, "PBE0-D3(BJ)": -10.4, "r²SCAN-D4": -8.3, "LC-ωPBE-D3(BJ)": -11.8, "ωB97M-V in C-PCM": -10.5}}], "net_reaction": {"about": "That bond's reaction with the neutral reagent, between separate molecules in the continuum with no explicit water, each at 1 mol/L but for water, which is pure. Against eight measured equilibria, ωB97M-V's net reactions are 28 kJ/mol (109%) too favourable for the four in which HF replaces a borate's OH, and 6 (47%) off on average for the rest. Against the NBS tables (Wagman et al., J. Phys. Chem. Ref. Data 11, Suppl. 2, 1982), ωB97M-V in SMD hydrates a lone HF 14 kJ/mol (43%) too weakly, and a water 4 kJ/mol (16%) too strongly, which by itself makes the side with HF too high.", "smiles": "F + [SiH3][GeH]([SiH3])[GeH3] >> [F][Ge]([SiH3])([SiH3])[GeH3] + [H][H]", "free_energy_at_25_C_kJ_per_mol": {"ωB97M-V": -18.3, "PBE0-D3(BJ)": -9.7, "r²SCAN-D4": -23.4, "LC-ωPBE-D3(BJ)": -12.1, "CCSD(T)": -9.3, "ωB97M-V in C-PCM": -18.7}, "energy_without_thermal_terms_by_ωB97M-V_kJ_per_mol": -12.4}, "other_saddles_or_held_points": {"about": "These are the structures' own B3LYP-D4 energies, with no thermal terms, above the reactants' complex. None is on the paths above.", "list": [{"between": ["the products' complex", "a side reaction's product"], "is_a_saddle": true, "energy_kJ_per_mol": 105.2, "changing_bonds_ang": ["Ge–H 1.95", "Ge–F 2.01", "H–H 1.01", "F–H 1.16"]}]}, "starts_in_the_search": 10457, "series": ["Ge–H, with SiH₃ or GeH₃ on the centre, in which what changes is the number of GeH₃ groups on the centre", "Ge(GeH₃)(SiH₃)₂–H with each etchant"], "structures_ang": {"the separate cluster": ["Si 0.939 -1.906 0.818", "Ge -0.486 -0.023 0.448", "Si 0.721 2.012 0.784", "Ge -1.411 -0.095 -1.809", "H 0.193 -3.178 0.631", "H 1.500 -1.887 2.195", "H 2.068 -1.877 -0.148", "H -1.654 -0.079 1.461", "H 1.845 2.096 -0.185", "H -0.163 3.190 0.580", "H 1.283 2.078 2.159", "H -2.207 -1.397 -2.033", "H -0.274 -0.036 -2.849", "H -2.354 1.102 -2.052"], "the reactants' complex": ["Si -3.352 1.078 -0.235", "Ge -1.275 -0.043 0.147", "Si -1.145 -0.761 2.423", "Ge -1.098 -1.961 -1.351", "H -0.120 0.933 -0.153", "F 2.036 3.031 0.433", "F 2.087 2.412 -1.765", "O 2.227 -0.194 -2.165", "O 2.322 0.865 2.076", "O 2.359 -1.331 0.329", "H -3.467 1.516 -1.651", "H -3.486 2.275 0.637", "H -4.480 0.156 0.062", "H 0.043 -1.624 2.645", "H -2.362 -1.548 2.758", "H -1.072 0.399 3.350", "H -2.457 -2.684 -1.460", "H -0.675 -1.510 -2.766", "H -0.054 -2.974 -0.835", "H 2.056 2.731 -0.642", "H 2.145 0.785 -2.034", "H 1.406 -0.458 -2.608", "H 2.205 1.641 1.488", "H 2.308 0.090 1.471", "H 2.283 -0.945 -0.580", "H 1.566 -1.879 0.427"], "saddle 1": ["Si 0.681 1.637 1.190", "Ge 0.307 -0.711 0.948", "Si -0.679 -1.799 -0.939", "Ge 1.337 -2.147 2.632", "H 2.069 -0.756 0.139", "F -1.497 -0.689 1.847", "F 2.544 0.132 -1.776", "O -1.799 2.155 -1.485", "O 0.325 1.134 -2.909", "O -3.248 0.903 0.565", "H -0.489 2.324 1.794", "H 1.002 2.280 -0.107", "H 1.849 1.815 2.094", "H -1.753 -0.968 -1.537", "H 0.316 -2.133 -1.989", "H -1.292 -3.065 -0.455", "H 2.553 -1.438 3.265", "H 0.339 -2.505 3.754", "H 1.831 -3.459 1.986", "H 2.282 -0.337 -0.760", "H -1.497 3.027 -1.191", "H -1.018 1.759 -1.942", "H 0.034 0.460 -3.541", "H 1.134 0.759 -2.489", "H -2.626 0.318 1.054", "H -2.703 1.305 -0.145"], "the products' complex": ["Si 2.197 -0.993 1.183", "Ge 1.106 0.842 0.112", "Si -0.188 2.343 1.442", "Ge 0.507 0.567 -2.237", "H 2.439 1.525 3.492", "F -0.755 -0.469 0.520", "F 2.632 1.952 -0.162", "O -0.881 -2.944 -0.302", "O -3.035 -2.245 -1.973", "O -2.929 0.285 -0.731", "H 1.603 -1.246 2.521", "H 2.047 -2.225 0.363", "H 3.650 -0.727 1.355", "H -0.493 1.734 2.762", "H -1.469 2.660 0.760", "H 0.539 3.621 1.675", "H -0.736 1.412 -2.592", "H 1.668 1.025 -3.148", "H 0.191 -0.908 -2.555", "H 2.862 1.868 2.960", "H -0.789 -2.007 0.024", "H -0.052 -3.124 -0.769", "H -2.276 -2.609 -1.465", "H -3.098 -1.327 -1.627", "H -2.638 0.948 -1.374", "H -2.101 0.041 -0.236"]}, "run_times": ["search by a learned potential (OrbMol-v2) plus a model of solvation (26 atoms): 830 s on 32 vCPUs (AMD EPYC).", "convergence of saddles, with the descents to their ends, by B3LYP-D4 in C-PCM water, in PySCF (26 atoms): 1,279 s on 8 vCPUs (AMD EPYC).", "relaxation of the lowest candidates by B3LYP-D4 in C-PCM water, in PySCF, 2 runs (26 atoms): 584 to 616 s each on 8 vCPUs (AMD EPYC, Intel Xeon).", "vibrations by B3LYP-D4 in C-PCM water, in PySCF, 5 runs (14 to 26 atoms): 140 to 1,092 s each on 16 vCPUs (AMD EPYC, Intel Xeon).", "search by a learned potential (OrbMol-v2) plus a model of solvation, 3 runs (12 to 14 atoms): 28 to 333 s each on 16 vCPUs (AMD EPYC).", "relaxation of the lowest candidates by B3LYP-D4 in C-PCM water, in PySCF, 5 runs (2 to 14 atoms): 12 to 183 s each on 4 vCPUs (AMD EPYC).", "vibrations by B3LYP-D4 in C-PCM water, in PySCF, 3 runs (2 to 12 atoms): 4 to 189 s each on 4 vCPUs (AMD EPYC).", "search by a learned potential (OrbMol-v2) plus a model of solvation, 2 runs (2 atoms): 11 to 13 s each on 4 vCPUs (AMD EPYC).", "def2-TZVPD single points in PySCF, in four functionals in SMD water, and in ωB97M-V also in C-PCM and a vacuum, 8 runs (2 to 26 atoms): 5 to 1,165 s each on 4 vCPUs (AMD EPYC, Intel Xeon)."]}